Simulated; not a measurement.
{"formula": "InVI2F", "space_group": "P4/mmm", "property": "electric field gradients and quadrupole couplings", "method": {"name": "r²SCAN+U+rVV10 (U = 1 eV on V)", "program": "dft", "known_error": "In our tests on 74 crystals, none a known magnet or with a U, 83 quadrupole couplings lay typically 10% from the measured ones, but small ones can be far off, and in four salts with nearly degenerate d orbitals Fe's Mössbauer splittings were mostly 1.6 to 3 times too large."}, "notes": ["The gradients are for atoms at rest. Vzz is the tensor's principal value of largest size. A coupling is the size of eQVzz/h, for the isotope's tabulated quadrupole moment Q (Stone, IAEA, INDC(NDS)-0833, 2021).", "Spin–orbit coupling is left out, which can move the gradients at and beside In and I. In our tests it moved some heavy elements' by next to nothing, and Bi's in Bi₂Se₃ by over half.", "The gradients are those of the magnetic state, whose order, uneven filling of the orbitals or slight distortion can give a site a gradient or an asymmetry that the structure's symmetry forbids. Where it makes a site's atoms differ, the largest is given. An NQR line leaves out the hyperfine field of that order, which would split it.", "The remaining notes are on the crystal's structure and ground state.", "In our tests on five chlorides and bromides, the gap in r²SCAN with a U was up to 1.5 eV too narrow. We have tested no fluoride, whose gap may be several eV too narrow.", "r²SCAN+U+rVV10 can choose the wrong magnetic order, or give one to a crystal that really has none."], "caution": "Some of these results are doubtful; see the notes after them.", "values": {"sites": {"In": {"Vzz_1e21_V_per_m2": -0.047, "asymmetry": 0.0, "isotope": "115In", "quadrupole_coupling_size_MHz": 0.883, "highest_NQR_line_MHz": 0.147}, "V": {"Vzz_1e21_V_per_m2": -7.97, "asymmetry": 0.0, "isotope": "51V", "quadrupole_coupling_size_MHz": 10.0, "highest_NQR_line_MHz": 2.15}, "I": {"Vzz_1e21_V_per_m2": -20.1, "asymmetry": 0.96, "Vzz_axis": "along c", "isotope": "127I", "quadrupole_coupling_size_MHz": 334, "highest_NQR_line_MHz": 88.9}, "F": {"Vzz_1e21_V_per_m2": 9.71, "asymmetry": 0.0}}}, "structure": {"cell": {"a": 5.788, "c": 4.067}, "sites": [["In", "1a", 0, 0, 0], ["V", "1d", 0.5, 0.5, 0.5], ["I", "2e", 0, 0.5, 0.5], ["F", "1c", 0.5, 0.5, 0]], "relaxed_in": "r²SCAN+U+rVV10 (U = 1 eV on V)", "starting_structure": "a calculated one from the Alexandria database"}, "ground_state": {"method": "r²SCAN+U+rVV10", "program": "dft", "energy_above_hull_meV_per_atom": 131, "magnetic_order": "antiferromagnetic"}, "notes_on_the_results": {"notes": ["By Löwdin's projections, I's p orbital along the axis of Vzz holds 1.83 electrons, and the two across it 1.74 each on average. These counts move charge from anions to cations, so they compare only between sites with like neighbours, and to about 0.03 electron. In our tests an imbalance of under 0.2 electron followed the gradient poorly.", "Where the asymmetry is near 1, Vzz's sign and axis say little."]}, "run_times": {"this_property": ["r²SCAN+U+rVV10 single point with electric field gradients (10 atoms, 192 k-points, spin-polarised): 18 s on 16 vCPUs (Intel Xeon).", "r²SCAN+U+rVV10 single point (10 atoms, 192 k-points, spin-polarised): 23 s on 16 vCPUs (Intel Xeon).", "Together these used 11 vCPU-minutes."]}}